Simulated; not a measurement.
{"formula": "YScNiRu", "space_group": "F-43m", "property": "relaxed structure and formation energy", "method": {"name": "r²SCAN", "program": "dft", "known_error": "On magnetic metals in our tests, it missed measured formation enthalpies by 0.08 eV per atom and volumes by 2% on average. Its competing phases and elements may have used any of our builds. Put on one zero, their energies agreed within 0.13 meV per atom in nine of ten, but about one magnetic run in fifty ended in another state."}, "notes": ["A learned potential took the relaxation's first steps, and DFT finished it. No distortion of lower symmetry was looked for, except any that an order of spins or orbitals brings, so the crystal may be unstable against one.", "The hull is built from a list of measured and predicted phases of these elements, in the same method. Most of those were relaxed by a learned potential and then loosely by DFT, which in a few left the potential's cell as it was.", "In our tests the cohesive energies of 22 transition metals missed by 0.4 eV per atom on average, and a compound carries its elements' errors in proportion.", "The states at the Fermi level are averaged over about 0.1 eV.", "Our list of phases has no other structure of this formula, so none was compared."], "caution": "Some of these results are doubtful; see the notes after them.", "structure": {"cell": {"a": 6.566}, "sites": [["Y", "4a", 0, 0, 0], ["Sc", "4b", 0.5, 0.5, 0.5], ["Ni", "4c", 0.25, 0.25, 0.25], ["Ru", "4d", 0.75, 0.75, 0.75]], "relaxed_in": "r²SCAN", "before_relaxation": {"source": "a calculated one from the Alexandria database", "space_group": "F-43m", "cell": {"a": 6.604}, "sites": [["Y", "4a", 0, 0, 0], ["Sc", "4b", 0.5, 0.5, 0.5], ["Ni", "4c", 0.25, 0.25, 0.25], ["Ru", "4d", 0.75, 0.75, 0.75]]}}, "values": {"formation_energy_eV_per_atom": -0.421, "energy_above_hull_meV_per_atom": 54, "cohesive_energy_eV_per_atom": 5.2, "band_gap_eV": 0.0, "states_at_fermi_level_per_eV_per_atom": 0.34, "unenhanced_sommerfeld_coefficient_mJ_per_K2_per_mol_of_atoms": 0.79, "density_g_per_cm3": 6.89, "volume_Å3_per_atom": 17.69, "magnetic_order": "ferromagnetic", "kind_of_order_is_decided_in_this_method": true, "net_moment_μB_per_formula_unit": 0.3, "dimensions_of_bonding": 3, "is_polar": false, "nearest_neighbours_Å": {"Sc–Ni": 2.84, "Y–Ni": 2.84, "Y–Ru": 2.84}, "neighbours": {"Y": "4 Ni at 2.84 Å, 4 Ru at 2.84 Å and 6 Sc at 3.28 Å", "Sc": "4 Ni at 2.84 Å, 4 Ru at 2.84 Å and 6 Y at 3.28 Å", "Ni": "4 Sc at 2.84 Å, 4 Y at 2.84 Å and 6 Ru at 3.28 Å", "Ru": "4 Y at 2.84 Å, 4 Sc at 2.84 Å and 6 Ni at 3.28 Å"}, "lowest_mixture_of_other_formulas": [{"formula": "Sc4NiRu3", "space_group": "P4/mmm", "share_of_atoms": 0.5, "formation_energy_eV_per_atom": -0.587, "structure_is_from": "Alexandria"}, {"formula": "YNi", "space_group": "Pnma", "share_of_atoms": 0.25, "formation_energy_eV_per_atom": -0.374, "structure_is_from": "the Materials Project"}, {"formula": "Y2NiRu", "space_group": "P4/mmm", "share_of_atoms": 0.25, "formation_energy_eV_per_atom": -0.353, "structure_is_from": "OQMD"}], "energy_above_that_mixture_meV_per_atom": 54}, "notes_on_the_results": {"notes": ["The formation energy is relative to hcp Y (ferromagnetic in r²SCAN, unlike the real metal; the moments lower that metal by about 40 meV per Y atom), hcp Sc (ferromagnetic in r²SCAN, unlike the real metal; the moments lower that metal by about 40 meV per Sc atom), ferromagnetic fcc Ni and hcp Ru.", "DFT often gives a metal weak moments that the real one lacks, so this one's may not be real."]}, "run_times": {"relaxation_and_ground_state": ["The learned potential PET-OMat, first guess at the structure, which DFT may not use (4 atoms): 8 s on 4 vCPUs (AMD EPYC).", "r²SCAN single point, 9 runs: from 8 s (4 atoms, 432 k-points, light settings) to 47 s (16 atoms, 128 k-points, spin-polarised, light settings) on 4 vCPUs (Intel Xeon), summing to 2.9 min.", "r²SCAN single point (8 atoms, 1,372 k-points, spin-polarised): 50 s on 16 vCPUs (Intel Xeon).", "r²SCAN relaxation (4 atoms, 8×8×8 k-mesh, spin-polarised, 4 steps): 29 s on 4 vCPUs (Intel Xeon).", "r²SCAN relaxation (4 atoms, 14×14×14 k-mesh, spin-polarised, 5 steps): 14 s on 16 vCPUs (Intel Xeon).", "r²SCAN single point, 2 runs (8 atoms, 256 k-points, spin-polarised, light settings): 44 to 85 s each on 4 vCPUs (Intel Xeon).", "r²SCAN single point with band energies (4 atoms, 14×14×14 k-mesh, bands at 108 k-points, spin-polarised): 40 s on 4 vCPUs (Intel Xeon).", "Together these used 42 vCPU-minutes."]}}